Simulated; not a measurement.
{"formula": "Bi4Si3O12", "space_group": "I-43d", "property": "the electronic and static permittivities, Born charges and optical vibrations at Γ", "method": {"name": "the dielectric response, starting from the crystal as relaxed in PBE", "program": "our DFT code", "run_in": "PBE", "as_run": ["Our DFT code calculated the response to a field and the vibrations at Γ by perturbation theory in PBE, for the relaxed crystal."], "by_quantity": ["birefringence: PBE, of the electrons alone, at long wavelengths; in size", "refractive index: PBE, of the electrons alone, at long wavelengths"], "in_general": "Perturbation theory gives the electronic permittivity and, except in most magnets, the Born charges. Where it can't take the ground state's functional, another stands in. Harmonic vibrations give the ions' part. Against measurements, r²SCAN's electronic permittivity was typically 5% off (HSE06's 2%), at worst 31% high or 66% low, and the top frequency 3%. Across 120 crystals, r²SCAN's static permittivity was typically 4% off below 20, and 21% above. Our DFT code gives the electrons' response and force constants. A repeat uses VASP. Our own scripts take slopes where runs give only forces or Berry phases, impose symmetry and sum rules, find the modes, and apply Gonze and Lee's formulas."}, "notes": ["Our DFT code calculated the response to a field and the vibrations at Γ by perturbation theory in PBE, for the relaxed crystal."], "structure": {"cell": {"a": 10.457}, "sites": [["Bi", "16c", 0.0858, 0.0858, 0.0858], ["Si", "12a", 0.375, 0, 0.25], ["O", "48e", 0.0394, 0.1181, 0.6905]], "relaxed_in": "PBE", "starting_structure": "a measured one from the Crystallography Open Database"}, "values": {"electronic_permittivity": 4.19, "static_permittivity": 16.5, "refractive_index": 2.046, "birefringence": 0, "lowest_optical_vibration_at_Γ_in_cm⁻¹": 48, "highest_vibration_at_Γ_without_the_longitudinal_shift_in_cm⁻¹": 939, "highest_vibration_at_Γ_with_the_longitudinal_shift_in_cm⁻¹": 944}, "notes_on_the_results": {"notes": ["Electronic permittivity ε∞, with the ions held: 4.19. Well below the gap and above the vibrations, the mean gives a refractive index of 2.046.", "Born charges in e, as means over directions: Bi +4.21 (principal values +3.46, +4.59 and +4.59), Si +3.66 (principal values +3.25, +3.87 and +3.87), O −2.32 (principal values −3.53, −2.32 and −1.11).", "Static permittivity, with the ions free and the cell held: 16.5. Of the 12.3 that the ions add to the mean, 7.32 comes from the vibration at 158 cm⁻¹ (kinetic energy 66% O, 18% Bi and 16% Si), 1.21 from that at 60 cm⁻¹ (89% Bi) and 1.01 from that at 195 cm⁻¹ (90% O). The polar vibrations' mean frequency, weighted by what each adds and taken over inverse squares, is 134 cm⁻¹.", "Optical vibrations at Γ, without the longitudinal shift, run from 48 to 939 cm⁻¹, and number 111. The lowest one's kinetic energy is 85% Bi and 13% O, and the highest one's 61% O and 39% Si. With the field that a long polar wave brings, the highest frequency in any direction is 944 cm⁻¹."]}, "run_times": {"this_calculation": ["Our DFT code, PBE DFPT Γ-point phonons, permittivity and Born charges with their ground state (38 atoms, 3×3×3 k-mesh): 4.2 min on 16 vCPUs (AMD EPYC)."]}}